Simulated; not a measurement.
{"formula": "LaGdH2Cl4", "space_group": "P-6m2", "property": "magnetic ordering temperature, exchange couplings and magnons", "method": {"name": "r²SCAN+rVV10 fit to collinear orders' energies, with a classical Monte Carlo", "program": "The DFT code and UppASD 6.0.2", "known_error": "Our tests had too few crystals with such spins to give its error."}, "notes": ["These values belong to the calculated collinear order, which may well not be the real one, and another order would have others.", "The couplings are from the energies of collinear orders, with the relaxed crystal held. 14 runs were made, in cells of up to 32 atoms. The k-meshes have 12 to 36 points.", "The model leaves out anisotropy, which can hold a collinear order against a small gain.", "The Curie–Weiss temperature is much rougher than an ordering temperature, and can have the wrong sign where couplings compete.", "A coupling's neighbours are the number of such pairs that an atom of its first site has, on average.", "With the same couplings, quantum spins S would have mean-field and Curie–Weiss temperatures (S + 1)/S times as large as these classical ones.", "The model leaves out the spins' dipolar energy, which matters where they order at a few kelvin.", "The remaining notes are on the crystal's structure and ground state.", "The gap of a halide in r²SCAN+rVV10 is typically 25 to 35% too narrow, by our tests.", "r²SCAN+rVV10 can choose the wrong magnetic order, or give one to a crystal that really has none."], "caution": "Some of these results are doubtful; see the notes after them.", "values": {"neel_temperature_K": null, "mean_field_temperature_K": null, "curie_weiss_temperature_K": -19, "model_keeps_the_order": false, "magnon_bandwidth_meV": null, "mean_spins_with_what_they_induce_μB": {"Gd": 7.0}, "chief_couplings": [{"pair": "Gd–Gd", "distance_Å": 3.91, "neighbours": 6, "spins": "67% opposed", "J_meV": -0.82}, {"pair": "Gd–Gd", "distance_Å": 6.77, "neighbours": 6, "spins": "33% opposed", "J_meV": 0.0}]}, "structure": {"cell": {"a": 3.911, "c": 12.896}, "sites": [["La", "1a", 0, 0, 0], ["Gd", "1b", 0, 0, 0.5], ["H", "1c", "1/3", "2/3", 0], ["H", "1f", "2/3", "1/3", 0.5], ["Cl", "2h", "1/3", "2/3", 0.3669], ["Cl", "2i", "2/3", "1/3", 0.1416]], "relaxed_in": "r²SCAN+rVV10", "starting_structure": "a calculated one from the Open Quantum Materials Database"}, "ground_state": {"method": "r²SCAN+rVV10", "program": "dft", "energy_above_hull_meV_per_atom": 32, "magnetic_order": "antiferromagnetic"}, "notes_on_the_results": {"notes": ["They are fitted to E = −Σ J e·e over pairs of unit vectors, so a positive J favours parallel spins. There are 4 couplings, out to 12.9 Å, which take in those of longer bonds. Of the couplings, 2 are too small to tell from none, and taken as none. The fit misses the energies by 0.00 meV per spin, where those energies span 3.3 meV per spin.", "All of one atom's couplings add up to: Gd +1.65 meV. In such a sum each counts as positive where it favours this order. In the model, parallel spins lie 3.3 meV per spin above this order, with the structure held.", "Cooled in UppASD, the model ends in a spiral or canted state, 0.42 meV per spin below this order. That gain is 33.6% of the cooled state's energy. In that state the Gd–Gd pairs at 3.91 Å that are parallel in this order have a mean cosine of −0.50, and the Gd–Gd pairs at 3.91 Å that are opposed in this order have a mean cosine of −0.50.", "In a classical Monte Carlo (UppASD) the cooled state orders at 3.0 K, against 9.6 K in mean field. Since that state isn't the collinear order that was calculated, neither of its temperatures is given as a value. In one direction its order has next to no stiffness, since its layers or chains are hardly coupled or since couplings cancel, and a lone layer or chain of such spins never quite orders. So the Monte Carlo's figure is only an estimate: the temperature at which the order spreads across the finite sample that was simulated, or across one of its layers. Whether and where the real crystal orders would depend on its anisotropy and on quantum fluctuations, which are left out."]}, "run_times": {"this_property": ["r²SCAN+rVV10 single point, 8 runs (32 atoms, spin-polarised): from 11 s (12 k-points) to 30 s (18 k-points) on 16 vCPUs (Intel Xeon), summing to 2.4 min.", "r²SCAN+rVV10 single point, 6 runs (16 atoms, spin-polarised): from 24 s to 35 s (both of those: 36 k-points) on 4 vCPUs (Intel Xeon), summing to 2.9 min.", "UppASD, classical Heisenberg Monte Carlo temperature scan with the model's ground state (4 spins and 24 couplings per cell, supercells of some thousands of spins): 2.1 min on 16 vCPUs (AMD EPYC).", "Together these used 83 vCPU-minutes."]}}